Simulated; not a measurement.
{"material": "amorphous Zn₅₀Ge₂₅W₂₀Al₅ oxide", "nominal_atomic_percent": {"Al": 1.87, "Ge": 9.35, "O": 62.62, "W": 7.48, "Zn": 18.69}, "how_its_cells_were_made": "The learned potential PET-MAD-S 1.6 cooled 6 melts of about 101 atoms (starting temperature 3000 to 3400 K) at 66 to 75 K/ps, with its pressure corrected to DFT's, to 45% of their starting temperature, and then to 300 K in a few ps. VASP, in r²SCAN+rVV10 without spin, then relaxed each glass's atoms and volume at 0 K. Springs kept the hot anions from pairing. So fast a quench leaves more disorder than a real glass has, and the composition may really crystallise or unmix.", "cell": "Number 4 of 6. One cell's values scatter about the glass's.", "atoms_in_the_cell": {"Al": 2, "Ge": 9, "O": 64, "W": 8, "Zn": 19}, "structure": {"method": "A learned potential's quench, last relaxed in r²SCAN+rVV10 by our DFT code.", "cubic_cell_side_angstrom": 11.272, "positions_angstrom": {"Al": [[0.77, 8.61, 6.05], [2.64, 2.55, 7.59]], "Ge": [[3.09, 9.72, 3.82], [1.34, 5.19, 0.84], [4.91, 9.42, 0.33], [9.79, 7.47, 4.95], [4.83, 7.29, 2.94], [1.54, 11.24, 1.49], [3.63, 3.79, 10.5], [1.75, 9.2, 8.43], [9.3, 1.9, 9.85]], "O": [[1.43, 1.25, 7.96], [3.86, 3.99, 7.17], [1.97, 4.23, 2.13], [3.03, 10.37, 8.39], [8.01, 7.5, 5.87], [6.31, 7.13, 3.85], [4.19, 3.08, 0.71], [0.24, 4.69, 4.6], [8.99, 8.83, 4.14], [2.7, 3.35, 4.39], [3.52, 8.01, 3.99], [6.59, 4.55, 7.06], [11.19, 11.21, 0.93], [10.52, 7.66, 6.57], [4.73, 6.66, 7.58], [8.24, 10.53, 1.25], [4.23, 11.04, 3.78], [0.58, 1.61, 4.79], [6.4, 8.92, 10.8], [2.06, 9.88, 5.25], [6.94, 9.66, 3.41], [9.38, 6.11, 3.92], [1.96, 9.71, 2.37], [5.21, 11.1, 0.84], [10.32, 8.76, 1.81], [5.32, 8.72, 5.81], [10.33, 0.53, 9.51], [6.73, 1.95, 5.74], [2.66, 6.01, 5.5], [2.41, 5.04, 10.7], [7.73, 7.7, 8.49], [2.54, 0.11, 0.05], [3.72, 8.76, 10.57], [10.49, 2.31, 2.65], [1.4, 3.74, 7.01], [7.46, 10.6, 8.62], [3.49, 1.51, 6.41], [2.3, 1.25, 2.41], [11.0, 4.64, 0.54], [8.87, 2.07, 0.26], [9.74, 11.25, 3.53], [0.97, 8.94, 9.98], [3.15, 2.53, 9.36], [10.12, 3.5, 9.65], [0.47, 9.9, 7.34], [7.81, 7.69, 1.62], [7.46, 10.3, 5.97], [0.26, 7.98, 4.44], [7.81, 4.76, 9.62], [9.42, 4.97, 6.97], [4.99, 4.62, 9.71], [8.56, 5.05, 0.98], [4.44, 5.85, 2.13], [9.7, 0.71, 6.29], [7.23, 4.29, 3.6], [9.95, 6.42, 9.77], [1.38, 6.92, 1.21], [8.96, 2.77, 4.68], [5.02, 2.7, 3.57], [4.8, 8.73, 1.92], [9.28, 9.16, 10.29], [8.16, 2.01, 8.48], [7.26, 1.34, 2.93], [2.05, 7.95, 7.21]], "W": [[10.12, 1.33, 4.61], [6.79, 2.63, 4.08], [6.97, 8.82, 5.15], [9.31, 4.98, 10.52], [5.12, 4.99, 7.91], [8.63, 9.11, 2.26], [1.78, 4.49, 5.43], [7.7, 9.12, 9.53]], "Zn": [[9.48, 0.78, 1.59], [2.53, 11.18, 6.64], [8.26, 3.79, 7.8], [1.1, 2.72, 2.94], [7.72, 0.65, 7.06], [3.73, 7.6, 6.16], [9.27, 6.7, 7.77], [9.54, 4.6, 5.14], [3.92, 1.23, 0.95], [3.72, 1.56, 4.55], [0.64, 8.02, 2.61], [9.62, 3.6, 1.66], [7.73, 6.03, 2.79], [5.97, 11.09, 2.64], [2.35, 0.61, 9.53], [11.0, 0.44, 7.68], [2.2, 8.02, 11.23], [3.93, 4.08, 2.51], [10.84, 10.2, 10.59]]}}, "density": {"method": "The volume that VASP's r²SCAN+rVV10 gave after the learned potential's quench.", "known_error": "It was 4% from the measured density (root mean square) in 45 oxide glasses and dense films.", "g_per_cm3": 5.15}, "thermal_conductivity": {"method": "Calculated by the harmonic theory of Allen and Feldman, in r²SCAN+rVV10 without spin, by our plane-wave PAW DFT code. That relaxed the cell's atoms again at its volume, to 0.003 eV/Å, and found its force constants by perturbation theory, at 500 eV and Γ. They were interpolated to 4×4×4 wavevectors, with the long-ranged forces of the Born charges. A mode's diffusivity sums its couplings to the others by the heat flux, and we gave that sum's delta function a Gaussian's standard deviation of 1 meV, which is four spacings of the lower half of the modes. The modes have Bose–Einstein statistics, and the structure is frozen at every temperature. Anharmonicity, the long free paths of sound waves, any electrons' heat and a film's interfaces are left out.", "known_error": "It usually reads low, and it failed its check on films. For about 55 bulk oxide glasses at room temperature, it gave a median 0.8 of the measured value, and 0.65 to 1.1 for eight in ten. About a quarter of those were measured as diffusivities, which we multiplied by our own heat capacities. For 19 oxide and nitride films the median was 0.8 too, but that range was 0.5 to 1.6, and it predicted the changes between one laboratory's films no better than assuming none. In–Zn and In–Ga–Zn oxides read 0.45 to 0.75, and no oxide of Hf or Zr could be checked. Other temperatures are nearly unchecked, and the cold values can be much lower still, as Si₃N₄'s was at 100 K.", "at_300_k_w_per_m_k": 0.553, "along_x_y_and_z_at_300_k_w_per_m_k": [0.517, 0.571, 0.572], "by_temperature_w_per_m_k": {"100 K": 0.347, "150 K": 0.434, "200 K": 0.488, "250 K": 0.526, "300 K": 0.553, "400 K": 0.589, "500 K": 0.609, "600 K": 0.622}}, "dielectric_response": {"method": "Perturbation theory in r²SCAN+rVV10 by our DFT code, on a shifted 2×2×2 mesh, with the ions' part from the harmonic modes at Γ. One soft mode can dominate that part in a cell.", "known_error": "These weren't themselves checked against measurements. In 356 oxide cells both constants were a median 2% above those of a method in VASP, whose static constant erred by about 25% against measured oxides. That one was 1.6 to 1.8 times too high for five of nine films with much La or Zr, and only 0.4 to 0.6 of the four highest measured constants, those of Nb₂O₅, SrTa₂O₆, LaLuO₃ and a bismuth borate.", "electronic_dielectric_constant": 3.31, "static_dielectric_constant": 9.0, "mean_born_charges_e": {"Al": 2.94, "Ge": 3.31, "O": -1.78, "W": 4.45, "Zn": 2.23}}, "run_times": ["r²SCAN+rVV10 relaxation, perturbation theory with a field and Allen–Feldman sums in our DFT code (102 atoms): 673 s on 16 vCPUs (AMD EPYC)."]}